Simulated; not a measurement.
{"material": "amorphous Sb₁₁Se₈₂S₇", "family": "infrared chalcogenide glasses", "design": {"base": "Se", "second": "S", "second_percent": 7, "third": "Sb", "third_percent": 11, "fourth": null, "fourth_percent": 0}, "nominal_atomic_percent": {"S": 7.0, "Sb": 11.0, "Se": 82.0}, "method": "A learned potential (a NEP) made 4 melts of about 100 atoms at 1400 K. The DFT code then cooled them on r²SCAN+rVV10's own forces, from 1200 to 300 K at 14 K/ps under 0.3 GPa, at Γ, with large-core PAW datasets, a cutoff of 300 eV, a smearing of 0.15 eV, steps of 7 fs and a loose convergence of the electrons. It then relaxed the atoms and the volume at 0 K, with its usual datasets. The load was chosen to bring six trial glasses near their measured densities when a learned potential cooled them. So fast a quench leaves more disorder than a real glass has, and the composition may really crystallise or unmix. The DFT code calculated the cells in r²SCAN+rVV10 at Γ, without spin. A cell counts as relaxed if no force is over 0.15 eV/Å. A learned potential proposes how the ions follow a strain or a field, and directions in which it slides are pinned. That can leave one cell's modulus a fifth too high. The moduli are Voigt's averages, an upper bound. Neighbours are counted within 0.4 Å of the sum of their covalent radii but not across four-membered rings, and their means are over the atoms. The mean bond length averages each kind of bond's median. The formation energy is from the elements' crystals, in the same build and at the same cutoff but on their own k-meshes, with no correction. The electrons' responses are plain r²SCAN's. ε∞ and the Born charges are by perturbation theory, on a shifted 2×2×2 mesh. The spectrum is the DFT code's, of independent electrons on a 2×2×2 mesh, with the empty bands raised by HSE06's shift. Tauc's line is fitted where α is 100,000 to 400,000 per cm. The index is at 1550 nm, from that spectrum alone. The index leaves out the defects' absorption, below the Tauc gap or under 0.25 eV in r²SCAN. From that cut up to the foot of the range of Tauc's fit, or to 0.2 eV above the cut if that is higher, ε₂ is capped by a curve of Tauc's form, (1 − cut/E)², which is scaled to meet the spectrum there, so that ε₂ falls to zero with no step. That shape is a choice. The index's standard error holds the cut and the cap still. A nearly gapless cell's index can be a fifth from the others'. In plain r²SCAN the mean gap of the cells is 1.20 eV at Γ, but 0.97 eV on the spectrum's mesh, so a gap at Γ can overstate a cell's band gap.", "check_against_measurements": "None of these values has been checked against measurements.", "density_g_per_cm3": {"mean": 4.296, "standard_error": 0.016, "cells": 4}, "youngs_modulus_gpa": null, "refractive_index": {"mean": 2.688, "standard_error": 0.021, "cells": 4}, "static_dielectric_constant": {"mean": 10.307, "standard_error": 0.551, "cells": 4}, "tauc_gap_ev": {"mean": 1.539, "standard_error": 0.023, "cells": 4}, "mean_coordination": {"mean": 2.12, "standard_error": 0.007, "cells": 4}, "mean_bond_length_angstrom": {"mean": 2.422, "standard_error": 0.004, "cells": 4}, "formation_energy_ev_per_atom": {"mean": 0.018, "standard_error": 0.003, "cells": 4}, "reuss_lower_bound_on_youngs_modulus_gpa": null, "neighbours": {"S": {"S": {"number": 0.143, "median_distance_angstrom": 2.07}, "Sb": {"number": 0.536, "median_distance_angstrom": 2.475}, "Se": {"number": 1.321, "median_distance_angstrom": 2.214}}, "Sb": {"S": {"number": 0.341, "median_distance_angstrom": 2.475}, "Se": {"number": 2.727, "median_distance_angstrom": 2.623}}, "Se": {"S": {"number": 0.112, "median_distance_angstrom": 2.214}, "Sb": {"number": 0.365, "median_distance_angstrom": 2.623}, "Se": {"number": 1.526, "median_distance_angstrom": 2.356}}}, "spectrum": {"note": "Near and below the gap it includes the defect states that so fast a quench leaves. There one cell's transition can dominate, and so coarse a mesh can exaggerate it.", "photon_energy_ev": [0.5, 1.0, 1.5, 2.0, 2.5, 3.0, 3.5, 4.0, 4.5], "epsilon_2": [0.0, 0.0, 0.535, 1.647, 4.535, 7.142, 8.351, 8.869, 8.227]}, "each_cells_hse06_gap_between_levels_at_gamma_ev": [1.938, 1.689, 1.24, 1.832], "hse06_shift_of_the_spectrum_ev": 0.536, "each_cells_refractive_index": [2.647, 2.679, 2.679, 2.746], "notes_on_the_results": {"why_null": "Values of youngs_modulus_gpa and reuss_lower_bound_on_youngs_modulus_gpa that aren't known to be sound are left out.", "remarks": ["HSE06's highest filled and lowest empty levels at Γ may be a defect's.", "HSE06's shift is how much further apart it puts the six levels on each side of the gap, on average, than r²SCAN does.", "Tauc's line is fitted to the cells' mean r²SCAN spectrum of independent electrons, raised by HSE06's shift, where α is 100,000 to 400,000 cm⁻¹.", "The cells that have a spectrum have a mean density of 4.296 g/cm³.", "The index depends on the place and the shape of its cut. With a linear ramp from 0.2 eV below the cut to 0.2 eV above it, in place of the cap, it would be 2.709."]}, "run_times": ["melt and quench on a learned NEP in LAMMPS, and an anneal on PET-MAD-S 1.6, of which only 4 hot melts are used here, 6 runs (97 to 104 atoms): 846 to 1,011 s each on 4 vCPUs (Intel Xeon).", "r²SCAN+rVV10 dynamics in the DFT code, for one of a quench's four stages, 16 runs (97 to 104 atoms): 258 to 425 s each on one H100.", "r²SCAN+rVV10 relaxation, 4 runs (97 to 104 atoms): 146 to 227 s each on 8 vCPUs (AMD EPYC, Intel Xeon).", "r²SCAN optical spectrum and HSE06 levels in the DFT code, 4 runs (97 to 104 atoms): 169 to 449 s each on 16 vCPUs (Intel Xeon).", "r²SCAN+rVV10 elastic constants in the DFT code, with the ions' moves proposed by the learned potential PET-MAD-S 1.6, 4 runs (97 to 104 atoms): 231 to 739 s each on 16 vCPUs (AMD EPYC, Intel Xeon).", "r²SCAN response to a field in the DFT code, 4 runs (97 to 104 atoms): 22 to 31 s each on one H100.", "r²SCAN+rVV10 force constants in the DFT code, along moves proposed by the learned potential PET-MAD-S 1.6, 4 runs (97 to 104 atoms): 220 to 482 s each on 16 vCPUs (Intel Xeon)."]}